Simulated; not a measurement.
{"property": "migration barrier, by several methods", "host": "TiO2", "host_structure": "rutile", "defect": "interstitial Ni", "charge": 2, "unpaired_electrons": 2, "definition": "The highest point of the lowest path that was found on which the guest can travel without end in at least one direction, counted from the defect's lowest form (a form is a relaxed local minimum), at a fixed charge and spin. As for diffusion in equilibrium, the path needn't pass through that form, though a guest that starts there has to get out of it first. The guest may take a host atom's site while that atom stays beside it (within 3.3 Å for the lowest form, unless the path has a lower one, and about 4.5 Å on the way, or 0.3 Å more in the larger cell). It leaves out the energy to form the defect, and any trapping at others. That path is r²SCAN's, for travel along [0 0 1]. A rough first look in r²SCAN tried the charges +2, +1 and 0, and set aside +1 and 0, for which it had no lowest form that held its carriers. This one was taken as the only one left. It needn't be the stable one at a given Fermi level.", "in_every_method": "The structures are r²SCAN's, in fixed supercells on the host's r²SCAN lattice, and the other methods' values are at those. A method shares the doubts of those that it builds on. There is no zero-point, thermal or spin–orbit term, and the two functionals have no added dispersion term. The number of unpaired electrons is held. A charged cell has a uniform background, and no correction, which would nearly cancel in a barrier.", "check_against_measurements": "The only measured barriers of interstitials in oxides were of H, Li and He in TiO₂, SnO₂ and In₂O₃. The methods agreed far better with each other than with those. The search can miss a lower form or path, which no later method would mend, and a measured barrier can include trapping or be along a harder direction.", "methods": [{"method": "r²SCAN", "program": "dft", "how": "Plane-wave PAW DFT, on the host's r²SCAN lattice, with the supercell fixed and all atoms free. Forms were relaxed from many starts and joined by climbing-image elastic bands, in r²SCAN at 420 eV, in 72 sites with one mean-value k-point. The search then went on from its low forms and hops in 270 sites with one mean-value k-point. In all it took 63 relaxations and 53 bands in r²SCAN. r²SCAN's barrier is from single points on the deciding structures, at 520 eV with 2×2×2 k-points. Those runs were made earlier, and aren't among the times below.", "known_error": "It missed 5 measured barriers in oxides by 0.42 eV on average (at worst 1.16 too low).", "doubts": ["Some of these results are doubtful; see the notes after them."], "barrier_eV": 0.95, "notes_on_the_results": {"doubts": ["By the program's test, r²SCAN's top is a crossing of two electronic states, and not a smooth saddle."]}}, {"method": "HSE06", "program": "dft", "how": "r²SCAN's value, plus the change from r²SCAN to HSE06 in self-consistent single points, in 72 sites at 520 eV with one mean-value k-point.", "known_error": "It missed 5 measured barriers in oxides by 0.44 eV on average (at worst 1.17 too low).", "barrier_eV": 0.9}, {"method": "RPA+ on r²SCAN's orbitals", "program": "dft", "how": "r²SCAN's value, plus the change from r²SCAN to exact exchange with random-phase correlation and a local short-range correction, evaluated once on r²SCAN's orbitals. That is for the whole cell of 72 sites at 500 eV, without the cores' correlation, at the one k-point (½, ½, 0).", "known_error": "It missed 5 measured barriers in oxides by 0.47 eV on average (at worst 1.16 too low). Another k-point moved its change by up to 0.24 eV in a test with a small gap, and by 0.03 or less in four others.", "barrier_eV": 0.88, "each_run_with_its_scf": ["16.4 minutes on 32 vCPUs, with 22 GiB", "17.5 minutes on 32 vCPUs, with 22 GiB"]}, {"method": "RPA+ on HSE06's orbitals", "program": "dft", "how": "HSE06's value, plus the change from HSE06 to exact exchange with random-phase correlation and a local short-range correction, evaluated once on HSE06's orbitals. That is for the whole cell of 72 sites at 500 eV, without the cores' correlation, at the one k-point (½, ½, 0).", "known_error": "It missed 5 measured barriers in oxides by 0.47 eV on average (at worst 1.16 too low). Other k-points moved its change by up to 0.05 eV in five hops in Si and Ge.", "barrier_eV": 0.88, "each_run_with_its_scf": ["20.6 minutes on 32 vCPUs, with 28 GiB", "23.4 minutes on 32 vCPUs, with 28 GiB"]}, {"method": "CCSD(T) embedded in RPA+", "program": "dft", "how": "The value in RPA+ on HSE06's orbitals, plus the change when coupled cluster with singles, doubles and perturbative triples replaces it for 64 electrons on and around 1 Ni and 6 O, in the same cell and at the same k-point. It keeps about 8 to 11 virtual natural orbitals for each occupied one, with an MP2 correction for more. The rest of the crystal stays in RPA+.", "known_error": "It missed 5 measured barriers in oxides by 0.46 eV on average (at worst 1.13 too low). A larger region or more virtual orbitals moved it by up to 0.03 eV in five simple closed-shell hops.", "barrier_eV": 0.9, "each_run_with_its_scf_and_rpa": ["104.5 minutes on 60 vCPUs, with 61 GiB", "126.0 minutes on 60 vCPUs, with 85 GiB"]}], "warnings_in_those_runs": {"correlation_precision": "With these settings, the correlated method runs partly below double precision."}, "structures": {"about": "r²SCAN's places in the smaller cell, in Å, of the atoms near the change, at the minimum and then at the saddle, where like atoms are paired by nearness. The saddle needn't lie beside the minimum, so the arrows needn't show a single hop, and an atom's periodic image may be nearer to the guest than the place that is shown. A star marks CCSD(T)'s region.", "unit_cell_ang": [[4.597, 0.0, 0.0], [0.0, 4.597, 0.0], [0.0, 0.0, 2.953]], "supercell_ang": [[9.194, 0.0, 0.0], [0.0, 9.194, 0.0], [4.597, 4.597, 8.86]], "atoms": ["Ni* 0.00 0.00 0.00 → 0.00 0.00 -0.74", "O* -1.32 0.80 -1.37 → -1.47 0.95 -1.44", "O* -1.05 -1.58 0.00 → -0.96 -1.47 -0.03", "O* 1.32 -0.80 -1.37 → 1.46 -0.95 -1.45", "O* 1.05 1.58 0.00 → 0.95 1.47 -0.03", "O* 1.32 -0.80 1.37 → 1.40 -0.87 1.42", "O* -1.32 0.80 1.37 → -1.40 0.87 1.42", "Ti 2.61 0.07 0.00 → 2.57 0.05 0.02", "Ti -2.61 -0.07 0.00 → -2.57 -0.04 0.01", "Ti 0.04 2.45 -1.48 → -0.04 2.57 -1.50", "Ti -0.03 -2.45 -1.49 → 0.03 -2.57 -1.49", "O 0.89 1.43 -2.94 → 0.87 1.40 -2.90", "O -0.89 -1.42 -2.94 → -0.87 -1.40 -2.91", "Ti 0.03 2.45 1.49 → 0.01 2.29 1.48", "Ti -0.04 -2.45 1.49 → -0.01 -2.28 1.49", "Ti -2.15 0.00 -2.91 → -2.28 0.01 -2.96", "Ti 2.16 0.00 -2.92 → 2.28 -0.01 -2.96"]}, "run_times": ["r²SCAN single point, in the DFT code, 2 runs (73 atoms): 11 to 17 s each on 16 vCPUs (AMD EPYC).", "HSE06 single point, in the DFT code, 2 runs (73 atoms): 74 to 184 s each on 16 vCPUs (AMD EPYC).", "RPA+ single point on r²SCAN's orbitals, in the DFT code, 2 runs (73 atoms): 986 to 1,054 s each on 32 vCPUs (AMD EPYC).", "RPA+ single point on HSE06's orbitals, in the DFT code, 2 runs (73 atoms): 1,237 to 1,408 s each on 32 vCPUs (AMD EPYC).", "CCSD(T) within RPA+ single point on HSE06's orbitals, in the DFT code, 2 runs (73 atoms): 6,268 to 7,564 s each on 60 vCPUs (Intel Xeon)."]}